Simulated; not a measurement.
{"formula": "Co2S3", "space_group": "P2_1/m", "property": "band gap", "method": {"name": "HSE06, without phonons or spin–orbit coupling, but for the values that name the coupling", "program": "dft", "known_error": "In our tests on eight compounds of Cr, Fe, Co or Ni without moments, HSE06's gap was always wider than the measured one, by 0.5 to 2.3 eV, about as much as it lay above plain r²SCAN's."}, "notes": ["If this gap lies between the filled and the empty d levels of Co, HSE06 may overstate it, since in pyrite it sets such levels over 1 eV farther apart than GW does (Zhang and Jiang, 2021, Front. Chem. 9, 747972).", "HSE06's band edges were sought on its k-mesh, at points where the ground state's bands lie at or near their edges, and where its own levels pointed to a narrower gap. So a place that symmetry doesn't fix is usually taken from those bands, and is only rough.", "The change that spin–orbit coupling makes to the gap is from HSE06 made self-consistent with it.", "Coordinates of k are in the reciprocal axes of the conventional cell."], "caution": "The crystal's structure or ground state is in some doubt; see the notes after the results.", "structure": {"cell": {"a": 5.813, "b": 3.281, "c": 8.085, "beta": 103.83}, "sites": [["Co", "2e", 0.1445, 0.25, 0.167], ["Co", "2e", 0.2708, 0.25, 0.5199], ["S", "2e", 0.5134, 0.25, 0.3465], ["S", "2e", 0.786, 0.25, 0.9965], ["S", "2e", 0.9608, 0.25, 0.6517]], "relaxed_in": "r²SCAN", "starting_structure": "a calculated one from the Alexandria database"}, "values": {"band_gap_eV": 0.59, "gap_type": "indirect", "valence_top_at": "Γ", "conduction_bottom_at": "near k = (0.09, 0.28, −0.09)", "least_direct_gap_eV": 1.41, "least_direct_gap_at": "near k = (0.18, 0.23, −0.1)", "band_gap_with_spin_orbit_eV": 0.59, "least_direct_gap_with_spin_orbit_eV": 1.4}, "ground_state": {"method": "r²SCAN", "program": "dft", "energy_above_hull_meV_per_atom": 59, "band_gap_eV": 0.05, "magnetic_order": "none"}, "notes_on_the_results": {"notes": ["The remaining notes are on the crystal's structure and ground state.", "Another structure of this formula, one from the Materials Project in space group R-3c, lies 36 meV per atom below the crystal."]}, "run_times": {"this_property": ["HSE06 single point with band energies (10 atoms, 96 k-points, bands at 7 k-points): 24 s on 16 vCPUs (Intel Xeon).", "HSE06 single point (10 atoms, 96 k-points): 42 s on 16 vCPUs (AMD EPYC).", "r²SCAN+SOC single point with band energies (10 atoms, 168 k-points, with a search for the band edges over many further k-points): 16 s on 16 vCPUs (Intel Xeon).", "HSE06+SOC single point with band energies (10 atoms, 96 k-points, bands at 4 k-points): 4.5 min on 16 vCPUs (Intel Xeon).", "Together these used 94 vCPU-minutes."]}}